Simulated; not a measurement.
{"formula": "Zr8Fe2Pd", "space_group": "C2/m", "property": "electric field gradients and quadrupole couplings", "method": {"name": "r²SCAN", "program": "our DFT code", "known_error": "In our tests on 74 crystals, none a known magnet or with a U, 83 quadrupole couplings lay typically 10% from the measured ones, but small ones can be far off, and in four salts with nearly degenerate d orbitals Fe's Mössbauer splittings were mostly 1.6 to 3 times too large."}, "notes": ["The gradients are for atoms at rest. Vzz is the tensor's principal value of largest size. A coupling is the size of eQVzz/h, for the isotope's tabulated quadrupole moment Q (Stone, IAEA, INDC(NDS)-0833, 2021). A site's number counts its element's sites in the structure's order.", "The gradient at Pd is what is left of large parts that cancel. In our repeats of gradients over 0.3 × 10²¹ V/m² that passed our other checks, our DFT code's and VASP's sizes differed by over a quarter at 3 of 36 sites of Pd and 12 of 55 of Pt.", "The gradients are those of the magnetic state, whose order, uneven filling of the orbitals or slight distortion can give a site a gradient or an asymmetry that the structure's symmetry forbids. Where it makes a site's atoms differ, the largest is given. An NQR line leaves out the hyperfine field of that order, which would split it.", "The remaining notes are on the crystal's structure and ground state.", "r²SCAN puts the magnetic metals Cr, Fe and Co too low in energy beside many of their compounds, so one that has been made can seem unstable, most of all where that element is among its competing phases.", "r²SCAN can give a metal moments that are too large, or that the real one lacks, and can choose the wrong order."], "caution": "Some of these results are doubtful; see the notes after them.", "structure": {"cell": {"a": 16.74, "b": 4.655, "c": 6.065, "beta": 110.62}, "sites": [["Zr", "4i", 0.0953, 0, 0.4862], ["Zr", "4i", 0.1798, 0, 0.0167], ["Zr", "4i", 0.2995, 0, 0.6539], ["Zr", "4i", 0.4691, 0, 0.2286], ["Fe", "4i", 0.3348, 0, 0.2607], ["Pd", "2a", 0, 0, 0]], "relaxed_in": "r²SCAN", "starting_structure": "a calculated one from the Alexandria database"}, "values": {"sites": {"Zr1": {"Vzz_1e21_V_per_m2": -4.09, "asymmetry": 0.74, "isotope": "91Zr", "quadrupole_coupling_size_MHz": 17.4, "highest_NQR_line_MHz": 4.8}, "Zr2": {"Vzz_1e21_V_per_m2": -5.2, "asymmetry": 0.36, "isotope": "91Zr", "quadrupole_coupling_size_MHz": 22.1, "highest_NQR_line_MHz": 6.47}, "Zr3": {"Vzz_1e21_V_per_m2": -7.81, "asymmetry": 0.78, "isotope": "91Zr", "quadrupole_coupling_size_MHz": 33.2, "highest_NQR_line_MHz": 9.11}, "Zr4": {"Vzz_1e21_V_per_m2": -2.86, "asymmetry": 0.82, "isotope": "91Zr", "quadrupole_coupling_size_MHz": 12.2, "highest_NQR_line_MHz": 3.31}, "Fe": {"Vzz_1e21_V_per_m2": 6.14, "asymmetry": 0.02}, "Pd": {"Vzz_1e21_V_per_m2": -3.64, "asymmetry": 0.7, "Vzz_axis": "towards a neighbouring Zr", "isotope": "105Pd", "quadrupole_coupling_size_MHz": 58.1, "highest_NQR_line_MHz": 16.2}}}, "ground_state": {"method": "r²SCAN", "program": "our DFT code", "energy_above_hull_meV_per_atom": 124, "magnetic_order": "antiferromagnetic"}, "notes_on_the_results": {"notes": ["By Löwdin's projections, Pd's d orbitals hold 9.24 electrons, and dxy + dx²−y² − (dxz + dyz)/2 − dz² is −0.04, with z along the axis of Vzz. These counts move charge from anions to cations, so they compare only between sites with like neighbours, and to about 0.03 electron. A positive imbalance makes Vzz more positive, but uneven p orbitals, which aren't counted, often outweigh it.", "At Zr1, Zr2, Zr3, Zr4 and Fe, a coarser mesh of k-points may change the gradient by up to a quarter, or by 0.04 × 10²¹ V/m² where it is small.", "Where the asymmetry is near 1, Vzz's sign and axis say little."]}, "run_times": {"this_property": ["Our DFT code, r²SCAN single point with electric field gradients, 4 runs (22 atoms, spin-polarised): from 5.4 min to 7.0 min (both of those: 420 k-points) on 16 vCPUs, summing to 25 min.", "Our DFT code, r²SCAN single point (22 atoms, 192 k-points, spin-polarised): 4.0 min on 16 vCPUs (AMD EPYC).", "Together these used 7.8 vCPU-hours."]}}